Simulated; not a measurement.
{"formula": "NaP", "space_group": "P2_12_12_1", "property": "point defect", "of": {"defect": "O on P's site", "site": ["P", "4a", 0.1543, 0.1798, 0.1166]}, "method": {"name": "DD-RSH-CAM supercell at one k-point, with the atoms held where r²SCAN left them after a search in PBEsol, and corrected for its size", "program": "VASP 6.6.1, with our DFT code for the band gap and the permittivities, and pydefect 0.10.1 for the correction", "known_error": "Seventeen donors' levels were 0.19 eV from measured ones on average, but the six deeper than 0.1 eV were 0.4 off and the worst 1.7."}, "notes": ["VASP then ran DD-RSH-CAM on four of the defect's structures and on the perfect cell, with the atoms held. Those are the states that were stable in r²SCAN or might become so, and the hybrid hasn't tested any other charge. The valence-band top is the perfect cell's highest level, moved by r²SCAN's step from its k-point to the true top, and the gap of 1.8 eV is DD-RSH-CAM's by our DFT code. DD-RSH-CAM's share of exact exchange falls from 100% at short range to 14% at long range, which is the inverse of the crystal's electronic permittivity, and is half way between at 0.4 Å.", "Only the nearest neighbours are listed, so longer bonds may be left out.", "The remaining notes are on the crystal's structure and ground state.", "The gap in r²SCAN is typically 20 to 30% too narrow, by our tests."], "caution": "Some of these results are doubtful; see the notes after them.", "structure": {"cell": {"a": 5.605, "b": 6.02, "c": 10.084}, "sites": [["Na", "4a", 0.1149, 0.1125, 0.4185], ["Na", "4a", 0.1557, 0.3349, 0.7843], ["P", "4a", 0.1121, 0.5566, 0.5338], ["P", "4a", 0.1543, 0.1798, 0.1166]], "relaxed_in": "r²SCAN", "starting_structure": "a measured one from the Crystallography Open Database"}, "values": {"host_band_gap_eV": 1.8, "stable_charges": [1, 0, -1], "transition_levels": [{"charges": "+1/0", "above_valence_band_eV": 0.4, "below_conduction_band_eV": 1.39}, {"charges": "0/-1", "above_valence_band_eV": 0.95, "below_conduction_band_eV": 0.85}]}, "ground_state": {"method": "r²SCAN", "program": "our DFT code", "energy_above_hull_meV_per_atom": 0, "magnetic_order": "none"}, "notes_on_the_results": {"notes": ["Charges from +1 to −1 were calculated, in a supercell of 64 atoms whose images lie 11.7 Å apart. There, at one mean-value k-point, away from Γ, VASP relaxed 13 defect structures with PBEsol, and then, with r²SCAN, the best at each charge that the defect held. A relaxation stops, often at its first step in the second functional, once it is predicted to gain under 4 meV more in the first or 8 meV in the second, and that gain is counted. One that runs out of steps may have up to 50 meV left. The size correction (after Kumagai and Oba) uses a static permittivity of 10.4 to 14.3 by axis. Of two sites it is on the one that is lowest at a charge of +1, by 0.16 eV in PBEsol. Its other charges were started only there, and on another site its levels may differ.", "As the Fermi level rises through the gap, the defect's charge goes from +1 to 0, then −1. (+1/0) lies 0.40 eV above the valence-band top and 1.39 eV below the conduction-band bottom. (0/−1) lies 0.95 eV above the valence-band top and 0.85 eV below the conduction-band bottom.", "Counting from the valence-band top, the study from r²SCAN's energies, in HSE06's gap of 1.6 eV, has (+1/0) unsettled at 0.08 eV; (0/−1) at 0.83 eV. That puts (0/−1) 0.72 eV below HSE06's conduction-band bottom. That study's energy at a charge of 0 isn't plain r²SCAN's, whose self-interaction tends to spread a carrier. The trapped hole's energy is taken from its orbital, as calculated in the same structure without that carrier.", "At a charge of +1, it has 2 P at 1.78 Å, where P had 2 P at 2.22 to 2.25 Å, and lies 0.4 Å off the site. At a charge of 0, with one unpaired electron and 67% of the atoms' spin on one P and one O, it has 1 P at 1.60 Å, where P had 2 P at 2.22 to 2.25 Å (of which 1 P is now 3.73 Å away), and lies 1.6 Å off the site, and one Na atom has moved 1.2 Å towards the defect's site. At a charge of −1, it has 1 P at 1.68 Å, where P had 2 P at 2.22 to 2.25 Å (of which 1 P is now 3.65 Å away), and lies 1.3 Å off the site, and one Na atom has moved 1.1 Å towards the defect's site.", "At a charge of 0, DD-RSH-CAM leaves a force of 1.4 eV/Å, net of any in the perfect cell, on an atom, so that state might gain up to some tenths of an eV by relaxing. With self-interaction taken out, the study in r²SCAN traps a hole 0.83 eV from the valence-band top, at a charge of 0. Methods can differ by half an eV or more on such a carrier, even on one structure.", "Another form of this crystal is 4 meV per atom lower, so this one may be unstable to a distortion that this supercell can't hold."]}, "run_times": {"this_property": ["Our DFT code, r²SCAN DFPT permittivity and Born charges with their ground state (16 atoms, 64 k-points, further k-points of its own for the field's response): 32 s on 16 vCPUs (AMD EPYC).", "Our DFT code, RPA@r²SCAN dielectric matrix at one q-point with its ground state (16 atoms, 2 k-points, 1,419 empty bands, 150 eV screening cutoff): 37 s on 16 vCPUs (AMD EPYC).", "Our DFT code, DD-RSH-CAM single point (16 atoms, 75 k-points): 3.0 min on 16 vCPUs (AMD EPYC).", "Our DFT code, r²SCAN single point (16 atoms, 36 k-points): 12 s on 4 vCPUs (AMD EPYC).", "Our DFT code, HSE06 single point (16 atoms, 75 k-points): 2.2 min on 16 vCPUs (AMD EPYC).", "Our DFT code, r²SCAN single point with band energies (16 atoms, 75 k-points, bands at 4 k-points): 16 s on 4 vCPUs (AMD EPYC).", "Our DFT code, r²SCAN DFPT Γ-point phonons, permittivity and Born charges with their ground state (16 atoms, 64 k-points, further k-points of its own for the field's response): 80 s on 16 vCPUs (AMD EPYC).", "pydefect, finite-size charge corrections, 29 runs: 2 to 5 s each on 4 vCPUs (AMD EPYC), summing to 94 s.", "Its runs, timed or not, include those on the perfect crystal, and the semilocal search for the defect's structures."]}}